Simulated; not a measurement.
{"formula": "LaMg6Ni6", "space_group": "Immm", "property": "optical response and colour of a metal", "method": {"name": "r²SCAN", "program": "dft", "known_error": "In our tests on 21 metals, its reflectance near 633 nm missed the measured one by 4 percentage points in the median, but by 19 to 28 in copper, TiN and AuAl₂, and in an earlier test by 38 in VN."}, "notes": ["The spectrum is that of independent particles, without local fields or spin–orbit coupling. The free electrons' damping isn't calculated, but taken as 0.1 eV. The transitions between bands are smeared by 0.1 eV, and their lifetimes, which would smooth peaks and dips, are left out.", "A reflectance is a flat surface's at normal incidence, and the colour is that of its mirror reflection in daylight. They and ε are means over polarisations. The film is free-standing and has that mean ε, and the sunlight is AM1.5G. The sphere is far smaller than the wavelength, and a value for a range is a mean over photon energy. The dip is the lowest clear local minimum from 390 to 750 nm, and its place is only rough.", "r²SCAN misplaces the f levels of La, so the transitions from or to them are unreliable.", "The lowest plasmon is taken as the first energy at which ε₁ rises through zero with an ε₂ under 2, or under 5 if that zero is sharp. The strongest peak of energy loss can lie far higher. Over 8 eV ε₁ often grazes zero, so the plasmon can be many eV wide, and another zero could have counted. Its energy hasn't been tested against measurement."], "values": {"unscreened_plasma_energy_of_free_electrons_eV": 3.17, "least_unscreened_plasma_energy_over_polarisations_eV": 2.66, "polarisation_of_plasmon_and_onset": "along b", "lowest_plasmon_eV": 11.24, "interband_onset_eV": null, "reflectance_percent": {"450 nm": 50, "550 nm": 57, "633 nm": 66, "650 nm": 66}, "permittivity_at_633_nm": {"ε1": -10, "ε2": 16}, "dip_in_reflectance": {"wavelength_nm": 470, "reflectance_percent": 49}, "interband_ε2": {"0.5 eV": 109, "0.75 eV": 58, "1 eV": 41, "1.25 eV": 31, "1.5 eV": 28, "2 eV": 15, "3 eV": 14, "5 eV": 4.0}, "plasmonic_quality_−ε1/ε2_at_633_nm": 0.64, "colour_CIELAB": {"L*": 80, "a*": 5, "b*": 7, "C*": 9}, "sunlight_absorbed_by_an_opaque_piece_percent": 35, "daylight_through_a_10_nm_film_percent": 31, "width_of_hyperbolic_range_eV": 0.0, "absorption_of_a_small_sphere_in_water_um2_per_um3": {"400 to 700 nm": 19, "700 to 1350 nm": 4.4}, "mean_interband_ε2_from_800_to_2500_nm": 48}, "structure": {"cell": {"a": 5.114, "b": 8.826, "c": 9.037}, "sites": [["La", "2a", 0, 0, 0], ["Mg", "4g", 0, 0.3373, 0], ["Mg", "4i", 0, 0, 0.3497], ["Mg", "4j", 0.5, 0, 0.1962], ["Ni", "4h", 0, 0.2676, 0.5], ["Ni", "8k", 0.25, 0.25, 0.25]], "relaxed_in": "r²SCAN", "starting_structure": "a calculated one from the Alexandria database"}, "ground_state": {"method": "r²SCAN", "program": "dft", "energy_above_hull_meV_per_atom": 73, "magnetic_order": "none"}, "notes_on_the_results": {"notes": ["The free electrons' plasma energy is 3.17 eV (2.8 along a, 3.9 along b and 2.7 along c). The plasmon is given for light polarised along b, where the crystal conducts best. With the transitions between bands, the lowest plasmon lies at 11.24 eV, where that polarisation's ε₁ rises through zero and ε₂, with the free electrons' part, is 1.1.", "For light polarised along b, the ε₂ of the transitions between bands is already over 1 at 0.3 eV, the lowest energy that is looked at, so no onset is given. A clear window, in which it stays under 1 just above the plasmon, is looked for only where the plasmon lies under 5 eV.", "At 633 nm, depending on the polarisation, it reflects 64% along a, 65% along b and 68% along c, a contrast of 4 points.", "The absorption of a small sphere of it in water has no strong, clear peak between 0.5 and 5 eV, but rises to 135 μm² per μm³ by 5 eV. The sphere's plasmon needs ε₁ near −3.5 and a small ε₂."]}, "run_times": {"this_property": ["r²SCAN single point with independent-particle optics (13 atoms, 320 k-points, 80-point k-mesh for the optics, 195 bands, k·p interpolation between the k-points): 94 s on 4 vCPUs (AMD EPYC)."]}}